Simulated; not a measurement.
{"formula": "CeMo6Se8", "space_group": "R-3", "property": "electric field gradients and quadrupole couplings", "method": {"name": "r²SCAN", "program": "dft", "known_error": "In our tests on 74 crystals, none a known magnet or with a U, 83 quadrupole couplings lay typically 10% from the measured ones, but small ones can be far off, and in four salts with nearly degenerate d orbitals Fe's Mössbauer splittings were mostly 1.6 to 3 times too large."}, "notes": ["The gradients are for atoms at rest. Vzz is the tensor's principal value of largest size. A coupling is the size of eQVzz/h, for the isotope's tabulated quadrupole moment Q (Stone, IAEA, INDC(NDS)-0833, 2021). A site's number counts its element's sites in the structure's order.", "Spin–orbit coupling is left out, which can move the gradients at and beside Ce. In our tests it moved some heavy elements' by next to nothing, and Bi's in Bi₂Se₃ by over half.", "The remaining notes are on the crystal's structure and ground state.", "r²SCAN leaves the 4f electron of trivalent Ce at the Fermi level, which can make an insulator a metal. A partly filled 4f shell has several states in r²SCAN, and a calculation can end in one that is up to 0.1 eV per atom above the lowest.", "r²SCAN can give a metal moments that are too large, or that the real one lacks, and can choose the wrong order."], "caution": "Some of these results are doubtful; see the notes after them.", "structure": {"cell": {"a": 9.557, "c": 12.01}, "sites": [["Ce", "3a", 0, 0, 0], ["Mo", "18f", 0.0154, 0.1678, 0.408], ["Se", "6c", 0, 0, 0.2416], ["Se", "18f", 0.0013, 0.6283, 0.7491]], "relaxed_in": "r²SCAN", "starting_structure": "a calculated one from the Materials Project"}, "values": {"sites": {"Ce": {"Vzz_1e21_V_per_m2": null}, "Mo": {"Vzz_1e21_V_per_m2": -3.19, "asymmetry": 0.41, "isotope": "95Mo", "quadrupole_coupling_size_MHz": 1.7, "highest_NQR_line_MHz": 0.494}, "Se1": {"Vzz_1e21_V_per_m2": 3.39, "asymmetry": 0.52}, "Se2": {"Vzz_1e21_V_per_m2": -8.82, "asymmetry": 0.49}}}, "ground_state": {"method": "r²SCAN", "program": "dft", "energy_above_hull_meV_per_atom": 0, "magnetic_order": "ferromagnetic", "kind_of_order_is_decided_in_this_method": false}, "notes_on_the_results": {"notes": ["In 10²¹ V/m², Vzz comes out as −11.2 (asymmetry 0.08) at Ce. That isn't given as a value, since the f shell may be partly filled, and this calculation can't be relied on for which of its orbitals are filled.", "By Löwdin's projections, Mo's d orbitals hold 5.24 electrons, and dxy + dx²−y² − (dxz + dyz)/2 − dz² is −0.04, with z along the axis of Vzz. These counts move charge from anions to cations, so they compare only between sites with like neighbours, and to about 0.03 electron. A positive imbalance makes Vzz more positive, but uneven p orbitals, which aren't counted, often outweigh it.", "At Se1 and Se2, a coarser mesh of k-points may change the gradient by up to a quarter, or by 0.04 × 10²¹ V/m² where it is small.", "The gradients are those of the magnetic state, whose order, uneven filling of the orbitals or slight distortion can give a site a gradient or an asymmetry that the structure's symmetry forbids. Where it makes a site's atoms differ, the largest is given. Vzz runs from −8.82 to −8.42 at Se2. An NQR line leaves out the hyperfine field of that order, which would split it.", "The remaining notes are on the crystal's structure and ground state.", "The magnetic order is undecided, since the lowest states are too close to rank with confidence.", "A distortion to a lower symmetry strains the crystal by up to 0.2% and shifts atoms by up to 0.01 Å, which is averaged out in the structure that is given."]}, "run_times": {"this_property": ["r²SCAN single point with electric field gradients, with its SCF unconverged, 3 runs (15 atoms, spin-polarised): from 11 min to 22 min (both of those: 288 k-points) on 16 vCPUs (AMD EPYC), summing to 54 min.", "r²SCAN single point with electric field gradients, 2 runs (15 atoms, spin-polarised): 15 min (288 k-points) and 29 min (588 k-points) on 32 vCPUs.", "r²SCAN single point, with its SCF unconverged (15 atoms, 288 k-points, spin-polarised): 12 min on 16 vCPUs (AMD EPYC).", "r²SCAN single point (15 atoms, 288 k-points, spin-polarised): 12 min on 32 vCPUs (AMD EPYC).", "Together these used 47 vCPU-hours."]}}